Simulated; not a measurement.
{"formula": "BiOSe", "space_group": "I4/mmm", "property": "surface energy and band edges", "of": {"face": "(1 1 2)", "termination": "Bi, with Se at 0.50 Å beneath it as cut"}, "method": {"name": "r²SCAN on a slab, with HSE06 for the band edges that are marked so", "program": "dft", "known_error": "In our tests on ten faces, ionisation energies were on average 0.4 eV off in HSE06 and 0.8 in r²SCAN, and up to 1.1 and 1.7 too low (MgO), and seven faces' affinities 0.3 and 0.4 eV off on average, and up to 0.9 and 1.2; the surface energy is untested."}, "notes": ["The cut breaks 8.6 Bi–O (2.36 Å) and 8.6 Bi–Se (3.18 Å) bonds per nm², for the two new faces together.", "The slab is bare and stoichiometric. A learned potential (PET-OMat) chose its cut and starting positions, from which r²SCAN relaxed it, with its middle held. A reconstruction may have been missed.", "The remaining notes are on the crystal's structure and ground state.", "With spin–orbit coupling a gap in r²SCAN is usually too narrow, so it needn't be nearer the real one than the gap without."], "caution": "The crystal's structure or ground state is in some doubt; see the notes after the results.", "structure": {"cell": {"a": 3.994, "c": 15.541}, "sites": [["Bi", "4e", 0, 0, 0.1694], ["O", "4d", 0, 0.5, 0.25], ["Se", "4e", 0, 0, 0.4245]], "relaxed_in": "r²SCAN", "starting_structure": "a calculated one from the Alexandria database", "slab": {"atoms": 42, "thickness_A": 18.6, "surface_cell": {"a": 5.65, "b": 8.27, "gamma": 90.0}}}, "values": {"surface_energy_J_per_m2": 0.38, "ionisation_energy_eV": 4.64, "electron_affinity_eV": 4.0, "ionisation_energy_hse06_eV": 4.9, "electron_affinity_hse06_eV": 3.86, "gap_at_face_eV": 0.64, "tensile_surface_stress_averaged_over_directions_N_per_m": -0.9, "outer_atoms_move_out_from_slab_middle_A": {"Bi": -0.46}}, "ground_state": {"method": "r²SCAN", "program": "dft", "energy_above_hull_meV_per_atom": 39, "magnetic_order": "none"}, "notes_on_the_results": {"notes": ["The values leave out spin–orbit coupling, which takes the crystal's gap from 0.64 to 0.51 eV, and can move both band edges.", "The remaining notes are on the crystal's structure and ground state.", "Spin–orbit coupling narrows the gap in r²SCAN little, if at all. In our tests on such compounds of Pb, Bi or Po, that gap was typically 20 to 30% narrower than HSE06's, which may itself be too wide."]}, "run_times": {"this_property": ["The learned potential PET-OMat, first guess at the structure, which DFT may not use (6 atoms): 8 s on 4 vCPUs (AMD EPYC).", "The learned potential PET-OMat, screening and relaxations of candidate slabs, 3 runs (at most 128 atoms): from 29 s (1 face) to 3.6 min (12 faces) on 16 vCPUs (Intel Xeon), summing to 4.8 min.", "r²SCAN relaxation in a fixed cell, 9 runs (cell with vacuum): from 23 s (30 atoms, 12 k-points, 7 steps) to 2.5 min (42 atoms, 40 k-points, 9 steps) on 16 vCPUs (AMD EPYC), summing to 8.9 min.", "r²SCAN single point, 8 runs (cell with vacuum): from 15 s (30 atoms, 20 k-points) to 91 s (42 atoms, 84 k-points) on 16 vCPUs (AMD EPYC), summing to 5.8 min.", "r²SCAN single point, 8 runs: from 14 s (6 atoms, 264 k-points) to 84 s (6 atoms, 1,764 k-points) on 4 vCPUs (AMD EPYC), summing to 4.6 min.", "r²SCAN single point with band energies, 3 runs (cell with vacuum): from 56 s (42 atoms, 24 k-points, bands at 24 k-points) to 62 s (36 atoms, 32 k-points, bands at 32 k-points) on 16 vCPUs (AMD EPYC), summing to 3.0 min.", "r²SCAN single point with band energies, 2 runs (6 atoms, bands at 1 k-point): 7 s (147 k-points) and 7 s (144 k-points) on 4 vCPUs (AMD EPYC).", "HSE06 single point with band energies (6 atoms, 147 k-points, bands at 5 k-points): 20 s on 16 vCPUs (AMD EPYC).", "HSE06 single point, 4 runs (cell with vacuum): from 6.5 min (24 atoms, 10 k-points) to 35 min (30 atoms, 12 k-points) on 16 vCPUs (AMD EPYC), summing to 72 min.", "Together these used 26 vCPU-hours.", "These runs were for 4 cuts of its faces together."]}}